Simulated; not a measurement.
{"series": "Guests making the same hops into vacancies of amorphous Ti₃₅Si₂₂N₄₃: hop 1, between sites of Ti", "what_changes": "the guest", "about": "These values are gathered from the members' own records, and the series may have further members that aren't given here. A pair of members is compared in the methods that have both. The methods disagree on it if two put it in opposite orders, each by more than any stated margin, and it's otherwise too close to tell if one is within that margin. Signs are counted likewise. A percentage is null where the mean size is within the margin. Agreement between methods doesn't show that they're right.", "quantities": [{"quantity": "the energy of putting the guest on that site, against both elements, in eV", "methods_and_checks": ["Plane-wave PAW DFT, on paths that a learned potential proposed, in cells of 100 to 120 atoms that learned potentials quenched. The other methods are single points on them, and PBEsol's and RPBE's are scaled to their own volumes. This sort of host hasn't been checked. In metallic glasses, changes between guests in the main method's mean activation over the host's own atom missed those in measured activation energies of diffusion by 105% of their size. Sites differ, and one guest's barriers in one host scatter by a median 60% of their mean."]}, {"quantity": "the guest's binding to the vacancy, positive where they attract, in eV", "methods_and_checks": ["Plane-wave PAW DFT, on paths that a learned potential proposed, in cells of 100 to 120 atoms that learned potentials quenched. The other methods are single points on them, and PBEsol's and RPBE's are scaled to their own volumes. This sort of host hasn't been checked. In metallic glasses, changes between guests in the main method's mean activation over the host's own atom missed those in measured activation energies of diffusion by 105% of their size. Sites differ, and one guest's barriers in one host scatter by a median 60% of their mean."], "members": [{"member": "Li"}, {"member": "Be"}, {"member": "B"}, {"member": "Na"}, {"member": "Mg"}, {"member": "Al"}, {"member": "Si"}, {"member": "P"}, {"member": "K"}, {"member": "V"}, {"member": "Cr"}, {"member": "Mn"}, {"member": "Fe"}, {"member": "Co"}, {"member": "Ni"}, {"member": "Cu"}, {"member": "Zn"}, {"member": "Ga"}, {"member": "Ge"}, {"member": "Y"}, {"member": "Zr"}, {"member": "Nb"}, {"member": "Mo"}, {"member": "Ru"}, {"member": "Rh"}, {"member": "Pd"}, {"member": "Ag"}, {"member": "In"}, {"member": "Sn"}, {"member": "Sb"}, {"member": "La"}, {"member": "Hf"}, {"member": "Ta"}, {"member": "W"}, {"member": "Re"}, {"member": "Ir"}, {"member": "Pt"}, {"member": "Au"}, {"member": "Bi"}]}, {"quantity": "the hop's barrier, in eV", "methods_and_checks": ["Plane-wave PAW DFT, on paths that a learned potential proposed, in cells of 100 to 120 atoms that learned potentials quenched. The other methods are single points on them, and PBEsol's and RPBE's are scaled to their own volumes. This sort of host hasn't been checked. In metallic glasses, changes between guests in the main method's mean activation over the host's own atom missed those in measured activation energies of diffusion by 105% of their size. Sites differ, and one guest's barriers in one host scatter by a median 60% of their mean."]}, {"quantity": "the energy of forming the vacancy beside the guest and making the hop, over that for the host's own atom, in eV", "methods_and_checks": ["Plane-wave PAW DFT, on paths that a learned potential proposed, in cells of 100 to 120 atoms that learned potentials quenched. The other methods are single points on them, and PBEsol's and RPBE's are scaled to their own volumes. This sort of host hasn't been checked. In metallic glasses, changes between guests in the main method's mean activation over the host's own atom missed those in measured activation energies of diffusion by 105% of their size. Sites differ, and one guest's barriers in one host scatter by a median 60% of their mean."]}]}